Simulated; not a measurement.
{"formula": "Mn5Rh6Ga", "space_group": "Immm", "property": "magnetic ground state among collinear orders", "method": {"name": "r²SCAN", "program": "dft", "known_error": "On metals of V to Ni other than oxides and halides in our tests, it told rightly whether a magnet has a net moment or is an antiferromagnet in 82 of 96, made strong magnets' net moments 14% too large on average, and gave moments to 13 of 22 that have no magnetic order. Its competing phases and elements may have used any of our builds. Put on one zero, their energies agreed within 0.13 meV per atom in nine of ten, but about one magnetic run in fifty ended in another state."}, "notes": ["The moments are spins alone, and a site's is that within a sphere whose radius is about 0.4 of its atom's shortest bond.", "A label such as Mn1 counts that element's sites, in the structure's order.", "Plain r²SCAN's moments in the antiferromagnetic metals that we tested were about right where the measured ones are large, but 1 to 2 μB too high where those are about 2 μB or less. Plain r²SCAN also gives moments, small or large, to many metals that have no magnetic order.", "r²SCAN's large moments on Mn made several metals' volumes over 5% too large in our tests."], "caution": "Some of these results are doubtful; see the notes after them.", "values": {"magnetic_order": "antiferromagnetic", "kind_of_order_is_decided_in_this_method": true, "net_moment_μB_per_formula_unit": 0.0, "site_moments_μB": {"Mn1": [3.88, -3.88], "Mn2": [3.85, -3.85], "Mn3": [3.9, -3.9], "Rh1": [0.35, -0.35], "Rh2": [0.47, -0.47, 0.12, -0.12]}, "list_of_orders": [{"order": "spins opposed in none of the Mn1–Mn3 pairs at 3.02 Å, half of the Mn2–Mn3 pairs at 3.03 Å, none of the Mn3–Mn3 pairs at 4.26 Å and 2/3 at 4.28 Å", "energy_meV_per_magnetic_atom": -11.2}, {"order": "spins opposed in half of the Mn1–Mn3 pairs at 3.02 Å, half of the Mn2–Mn3 pairs at 3.03 Å, none of the Mn3–Mn3 pairs at 4.26 Å and 2/3 at 4.28 Å", "energy_meV_per_magnetic_atom": -10.7}, {"order": "the ground state's order (spins opposed in none of the Mn1–Mn3 pairs at 3.02 Å, 1/4 of the Mn2–Mn3 pairs at 3.03 Å, none of the Mn3–Mn3 pairs at 4.26 Å and 1/3 at 4.28 Å)", "energy_meV_per_magnetic_atom": -9.4}, {"order": "spins opposed in all of the Mn1–Mn3 pairs at 3.02 Å, 1/4 of the Mn2–Mn3 pairs at 3.03 Å, none of the Mn3–Mn3 pairs at 4.26 Å and 1/3 at 4.28 Å", "energy_meV_per_magnetic_atom": -6.4}, {"order": "parallel spins", "energy_meV_per_magnetic_atom": 0}]}, "structure": {"cell": {"a": 4.324, "b": 5.95, "c": 12.964}, "sites": [["Mn", "2a", 0, 0, 0], ["Mn", "4i", 0, 0, 0.3303], ["Mn", "4j", 0.5, 0, 0.1661], ["Rh", "4h", 0, 0.2426, 0.5], ["Rh", "8l", 0, 0.2534, 0.1647], ["Ga", "2d", 0.5, 0, 0.5]], "relaxed_in": "r²SCAN", "starting_structure": "a calculated one from the Alexandria database"}, "ground_state": {"method": "r²SCAN", "program": "dft", "energy_above_hull_meV_per_atom": 0}, "notes_on_the_results": {"notes": ["By their coarse meshes of k-points, the list's energies can be several meV off.", "Spins are opposed in half of the Mn2–Mn3 pairs at 2.98 Å and in none at 3.03 Å.", "This is the lowest state found from 27 collinear starts. The list's distances and energies, per Mn, are from rougher runs with fewer k-points, on the structure relaxed from parallel spins. With the two compared states relaxed and with the full k-points, this state lies 22 meV per Mn below parallel spins. The order that is lowest in the list ends 5.3 meV per Mn above this one. The list leaves out further states, from −7.0 up.", "In its magnetic order, a distortion strains the crystal by up to 0.3%, which is averaged out in the structure that is given."]}}